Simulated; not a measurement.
{"formula": "ScZn3P3", "space_group": "P6_3/mmc", "property": "dielectric response", "method": {"name": "r²SCAN perturbation theory, at 0 K", "program": "dft", "known_error": "In our tests against measurements, in r²SCAN, electronic permittivities over 5, in transition metals' compounds, were typically 16% too high (12 crystals)."}, "notes": ["In our tests on crystals that have gaps under 1.5 eV and no Pb or Bi, the electronic permittivity was up to 40% off.", "The indices and the reflectance, at normal incidence, hold well below the gap and above the vibrations, and the polarisability is by Clausius and Mossotti's relation. A single permittivity is a mean over directions, and the single index and the reflectance follow from the mean electronic permittivity. The principal indices are listed lowest first, and the birefringence is their spread.", "Tensors have x along a and y in the plane of a and b, and a Born tensor is that of the atom at its site's listed position, with a row for each direction of the field. An element's sites are numbered in the structure's order.", "The listed frequencies are harmonic, at Γ and transverse, with each degenerate set given once, and a negative one is imaginary. Stability away from Γ wasn't calculated."], "caution": "Some of these results are doubtful; see the notes after them.", "structure": {"cell": {"a": 3.906, "c": 19.37}, "sites": [["Sc", "2a", 0, 0, 0], ["Zn", "2c", "1/3", "2/3", 0.25], ["Zn", "4f", "1/3", "2/3", 0.6263], ["P", "2d", "1/3", "2/3", 0.75], ["P", "4f", "1/3", "2/3", 0.079]], "relaxed_in": "r²SCAN", "starting_structure": "a guess, made by putting other elements into another crystal's structure, and relaxing or resizing it with learned potentials"}, "values": {"static_permittivity": null, "electronic_permittivity": 13.8, "ionic_permittivity": null, "refractive_index": 3.71, "principal_refractive_indices": [3.704, 3.72, 3.72], "birefringence": 0.016, "reflectance_below_the_gap": 0.332, "electronic_polarisability_Å3_per_formula_unit": 24.7, "static_permittivity_tensor": null, "electronic_permittivity_tensor": [[13.8, 0, 0], [0, 13.8, 0], [0, 0, 13.7]], "born_charges_e": [{"site": "Sc", "mean": 4.29, "tensor": [[4.85, 0, 0], [0, 4.85, 0], [0, 0, 3.18]]}, {"site": "Zn1", "mean": 1.61, "tensor": [[1.66, 0, 0], [0, 1.66, 0], [0, 0, 1.5]]}, {"site": "Zn2", "mean": 2.23, "tensor": [[1.92, 0, 0], [0, 1.92, 0], [0, 0, 2.84]]}, {"site": "P1", "mean": -2.61, "tensor": [[-1.84, 0, 0], [0, -1.84, 0], [0, 0, -4.15]]}, {"site": "P2", "mean": -3.87, "tensor": [[-4.26, 0, 0], [0, -4.26, 0], [0, 0, -3.1]]}], "infrared_active_frequencies_cm-1": [-17, 9, 136, 179, 234, 241, 339, 389], "permittivity_that_each_adds": null, "other_optical_frequencies_cm-1": [9, 34, 41, 79, 89, 101, 109, 137, 173, 208, 240, 266, 266, 275, 276, 310, 343, 389], "highest_polar_longitudinal_frequency_cm-1": 398}, "ground_state": {"method": "r²SCAN", "program": "dft", "energy_above_hull_meV_per_atom": 16, "magnetic_order": "none"}, "notes_on_the_results": {"notes": ["The least direct gap is only 0.79 eV in r²SCAN, whose gaps are usually too narrow, so the electronic permittivity and the figures that grow with it may be too large. In our tests r²SCAN's ε∞ was 7% above measurement in GaAs, but 29% in Cu₂O, whose band edge has d states.", "The static permittivity is too unsure to count as a result. A polar vibration, at 17i cm⁻¹, is too near zero to tell whether the crystal would distort, since for such a vibration a real frequency under 20 cm⁻¹ can't be told from an imaginary one. From the electrons and the real vibrations alone, the static permittivity would be 37.9 in the plane of a and b and 26.0 along c, with a mean of 34.0. That leaves out a polar vibration that came out imaginary or at zero, so a real crystal's value may be far higher for a field along that vibration's dipole.", "The lowest optical vibration's kinetic energy is 87% Zn and 11% P, and the highest one's 66% P and 34% Zn.", "By site, the lowest vibration's kinetic energy is 80% Zn1.", "The structure's symmetry forbids piezoelectricity.", "The remaining notes are on the crystal's structure and ground state.", "In r²SCAN, a gap as narrow as this crystal's is often half the real one, or less."]}, "run_times": {"this_property": ["r²SCAN DFPT Γ-point phonons, permittivity and Born charges with their ground state (14 atoms, 200 k-points, further k-points of its own for the field's response): 83 s on 16 vCPUs (AMD EPYC).", "r²SCAN DFPT Γ-point phonons with their ground state (14 atoms, 675 k-points): 2.0 min on 16 vCPUs (AMD EPYC).", "Together these used 54 vCPU-minutes."]}}